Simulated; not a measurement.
{"formula": "RbNa3WO5", "space_group": "C2/m", "property": "electric field gradients and quadrupole couplings", "method": {"name": "r²SCAN", "program": "dft", "known_error": "In our tests on 74 crystals, 83 quadrupole couplings of various elements lay typically 10% from the measured ones, and within 25% four times in five, though small ones can be far off."}, "notes": ["The gradients are for atoms at rest. Vzz is the tensor's principal value of largest size. A coupling is the size of eQVzz/h, for the isotope's tabulated quadrupole moment Q (Stone, IAEA, INDC(NDS)-0833, 2021). A site's number counts its element's sites in the structure's order.", "Spin–orbit coupling is left out, which can move the gradients at and beside W. In our tests it moved some heavy elements' by next to nothing, and Bi's in Bi₂Se₃ by over half.", "We haven't compared a gradient at W with measurement, so the known error doesn't cover it.", "The remaining notes are on the crystal's structure and ground state.", "In a wide-gap oxide of Ti, V, Nb, Ta, Mo or W, the gap in r²SCAN is typically 0 to 15% below the measured edge of absorption, by our tests."], "caution": "Some of these results are doubtful; see the notes after them.", "structure": {"cell": {"a": 8.979, "b": 7.68, "c": 9.01, "beta": 104.16}, "sites": [["Rb", "4g", 0, 0.2508, 0], ["Na", "4i", 0.1894, 0, 0.7675], ["Na", "8j", 0.0975, 0.2536, 0.3894], ["W", "4i", 0.3104, 0, 0.2458], ["O", "4i", 0.102, 0, 0.2608], ["O", "4i", 0.2569, 0, 0.0383], ["O", "4i", 0.4753, 0, 0.7455], ["O", "8j", 0.1649, 0.2825, 0.6587]], "relaxed_in": "r²SCAN", "starting_structure": "a guess, made by putting other elements into another crystal's structure, and relaxing or resizing it with learned potentials"}, "values": {"sites": {"Rb": {"Vzz_1e21_V_per_m2": -2.86, "asymmetry": 0.39, "isotope": "87Rb", "quadrupole_coupling_size_MHz": 9.24, "highest_NQR_line_MHz": 4.74}, "Na1": {"Vzz_1e21_V_per_m2": -0.57, "asymmetry": 0.34, "Vzz_axis": "along b", "isotope": "23Na", "quadrupole_coupling_size_MHz": 1.43, "highest_NQR_line_MHz": 0.73}, "Na2": {"Vzz_1e21_V_per_m2": -0.94, "asymmetry": 0.45, "Vzz_axis": "at 51° to its shortest bond (to O)", "isotope": "23Na", "quadrupole_coupling_size_MHz": 2.36, "highest_NQR_line_MHz": 1.22}, "W": {"Vzz_1e21_V_per_m2": -36.3, "asymmetry": 0.49}, "O1": {"Vzz_1e21_V_per_m2": 1.37, "asymmetry": 0.53, "isotope": "17O", "quadrupole_coupling_size_MHz": 0.85, "highest_NQR_line_MHz": 0.243}, "O2": {"Vzz_1e21_V_per_m2": -3.63, "asymmetry": 0.81, "isotope": "17O", "quadrupole_coupling_size_MHz": 2.25, "highest_NQR_line_MHz": 0.614}, "O3": {"Vzz_1e21_V_per_m2": 1.32, "asymmetry": 0.48, "isotope": "17O", "quadrupole_coupling_size_MHz": 0.816, "highest_NQR_line_MHz": 0.235}, "O4": {"Vzz_1e21_V_per_m2": -5.13, "asymmetry": 0.58, "isotope": "17O", "quadrupole_coupling_size_MHz": 3.18, "highest_NQR_line_MHz": 0.901}}}, "ground_state": {"method": "r²SCAN", "program": "dft", "energy_above_hull_meV_per_atom": 0, "magnetic_order": "none"}, "notes_on_the_results": {"notes": ["Where the asymmetry is near 1, Vzz's sign and axis say little."]}, "run_times": {"this_property": ["r²SCAN single point with electric field gradients (20 atoms, 147 k-points): 6 s on 16 vCPUs (AMD EPYC)."]}}